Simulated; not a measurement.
{"material": "amorphous Ge₅₀Sb₅Se₂₇Te₁₈", "family": "selector and phase-change alloys", "design": {"base": "Ge", "second": "Te", "second_percent": 18, "third": "Sb", "third_percent": 5, "fourth": "Se", "fourth_percent": 27}, "nominal_atomic_percent": {"Ge": 50.0, "Sb": 5.0, "Se": 27.0, "Te": 18.0}, "method": "One cell of this glass, which learned potentials quenched from the melt and DFT then relaxed. One cell's values scatter about the glass's. The melts were cooled under a load, which was chosen to bring six trial glasses near their measured densities. So fast a quench leaves more disorder than a real glass has, and the composition may really crystallise or unmix. VASP then calculated the cells in r²SCAN+rVV10 at one k-point, without spin. A cell counts as relaxed if no force is over 0.15 eV/Å. A learned potential proposes how the ions follow a strain or a field, and directions in which it slides are pinned. That can leave one cell's modulus a fifth too high. The moduli are Voigt's averages, an upper bound. Neighbours are counted within 0.4 Å of the sum of their covalent radii but not across four-membered rings, and their means are over the atoms. The mean bond length averages each kind of bond's median. The formation energy is from the elements' crystals and molecules, whose runs had their own cutoff and k-meshes, with no correction. The electrons' responses are plain r²SCAN's. The spectrum is of independent electrons on a finer mesh, with the empty bands raised by HSE06's shift. Tauc's line is fitted where α is 100,000 to 400,000 per cm. The index is at 1550 nm, from that spectrum alone. The index leaves out the defects' absorption, below the Tauc gap or under 0.25 eV in r²SCAN. A nearly gapless cell's index can be a fifth from the others'.", "check_against_measurements": {"summary": "Against measurements on chalcogenide films and glasses, this method's mean error, and its root-mean-square error in a change, were: density 3% low and 4% (32 cases, and 1 with no value); Young's modulus 14% low and 20% (32 cases); index 7% high and 11% (18 cases); dielectric constant κ 4% high and 24% (8 cases, and 2 with no value); Tauc gap 22% low and 29% (27 cases). Over amorphous materials of all sorts, they were 1% high and 2% for 50 bond lengths, and 1% high and 13% for 53 coordination numbers. Between like materials the Tauc gap did no better than predicting no change. There were too few cases to judge dielectric constant κ. No formation energy or thermal conductivity was compared.", "properties": {"density": {"bar": "met", "least_change_taken_as_resolved": "10%"}, "Young's modulus": {"bar": "missed, with an error in a change of 20%, against a bar of 13% and 44% for predicting no change", "least_change_taken_as_resolved": "22%"}, "refractive index": {"bar": "missed, with an error in a change of 11%, against a bar of 3.5% and 22% for predicting no change", "least_change_taken_as_resolved": "13%"}, "mean bond length": {"bar": "missed, with an error in a change of 2.7% among films, against a bar of 2% and 22% for predicting no change", "least_change_taken_as_resolved": "4%"}, "mean coordination number": {"bar": "missed, with an error in a change of 13% (15% among films), against a bar of 10% and 69% for predicting no change", "least_change_taken_as_resolved": "17%"}}, "failed": {"Tauc gap, between like materials": "an error in a change of 29%, against a bar of 9% and 24% for predicting no change"}}, "atoms_in_the_cell": {"Ge": 50, "Sb": 4, "Se": 27, "Te": 18}, "density_g_per_cm3": 5.182, "youngs_modulus_gpa": 35.477, "mean_coordination": 3.071, "mean_bond_length_angstrom": 2.581, "formation_energy_ev_per_atom": -0.024, "refractive_index": 4.456, "tauc_gap_ev": 0.439, "bulk_modulus_gpa": 26.474, "shear_modulus_gpa": 13.895, "hse06_gap_between_levels_at_gamma_ev": 0.57, "failures": ["It gave no response to a field. Its ε∞ was very uneven or far too large, as a level in the gap can make it, and is left out."], "structure_from_the_learned_potential": {"cubic_cell_side_angstrom": 13.997, "positions_angstrom": {"Ge": [[10.217, 6.581, 11.247], [9.848, 3.611, 7.371], [8.594, 9.71, 2.925], [7.63, 9.702, 12.901], [2.88, 3.412, 10.112], [12.565, 0.481, 6.881], [2.008, 5.319, 2.59], [0.277, 1.734, 4.188], [5.852, 9.233, 0.585], [2.188, 5.28, 0.104], [8.784, 8.384, 6.266], [10.371, 6.617, 5.337], [5.052, 0.608, 1.928], [13.888, 3.792, 8.033], [0.551, 10.489, 10.987], [13.241, 7.722, 0.187], [2.536, 2.121, 12.643], [2.312, 10.936, 8.248], [12.475, 4.951, 13.563], [9.054, 7.693, 13.148], [11.793, 11.233, 5.139], [9.053, 2.664, 9.545], [3.208, 5.496, 7.336], [0.928, 0.196, 6.098], [12.251, 12.782, 9.583], [5.012, 5.579, 5.587], [2.365, 2.969, 3.437], [6.529, 7.276, 6.736], [10.835, 13.287, 3.642], [6.826, 12.315, 4.821], [11.103, 2.136, 5.869], [12.786, 9.119, 12.093], [8.741, 3.908, 13.647], [0.987, 12.306, 2.38], [10.043, 0.396, 10.056], [4.873, 11.112, 11.071], [9.902, 4.12, 11.426], [9.352, 6.904, 9.006], [1.412, 6.702, 10.314], [5.702, 13.107, 13.925], [4.794, 0.004, 8.03], [2.023, 8.329, 5.468], [10.199, 6.517, 2.686], [5.439, 1.295, 5.891], [0.028, 8.3, 3.959], [3.748, 10.205, 6.225], [4.733, 3.282, 4.476], [10.492, 0.82, 12.484], [7.487, 6.087, 0.281], [5.988, 0.681, 10.118]], "Sb": [[11.892, 12.629, 13.512], [11.387, 5.708, 7.723], [8.277, 12.343, 13.172], [9.387, 1.654, 3.929]], "Se": [[7.856, 0.569, 5.85], [13.748, 6.127, 2.921], [11.862, 2.874, 12.086], [11.104, 12.556, 7.282], [4.65, 8.43, 7.705], [6.683, 2.914, 9.843], [8.945, 10.537, 5.259], [1.76, 7.269, 12.865], [9.348, 9.195, 8.427], [13.924, 10.587, 8.649], [12.242, 8.573, 5.522], [12.436, 7.323, 10.557], [6.383, 9.189, 10.972], [10.658, 8.252, 0.809], [1.13, 6.604, 6.946], [5.24, 6.963, 0.017], [4.619, 0.466, 12.155], [3.812, 5.715, 9.693], [12.879, 1.663, 8.958], [12.848, 3.522, 4.972], [7.768, 6.374, 2.621], [0.407, 3.65, 0.279], [7.132, 6.09, 8.757], [2.844, 9.713, 10.362], [3.937, 4.119, 13.011], [0.586, 4.336, 10.501], [8.546, 1.475, 13.824]], "Te": [[12.892, 0.182, 2.096], [8.783, 12.355, 2.193], [7.864, 12.846, 10.24], [0.485, 12.847, 12.222], [2.576, 1.247, 1.344], [2.367, 13.5, 8.885], [10.714, 4.102, 1.499], [6.278, 2.873, 2.381], [2.507, 2.916, 7.294], [13.53, 9.947, 1.931], [5.898, 9.874, 3.131], [4.284, 13.524, 4.252], [5.949, 11.752, 7.452], [3.7, 7.035, 3.743], [10.889, 10.853, 11.283], [4.008, 10.987, 13.764], [8.312, 4.455, 5.451], [0.609, 11.783, 5.041]]}}, "structure_relaxed_by_dft": {"cubic_cell_side_angstrom": 13.992, "positions_angstrom": {"Ge": [[10.128, 6.68, 11.278], [9.952, 3.554, 7.441], [8.292, 9.842, 2.602], [7.526, 9.708, 12.912], [2.904, 3.336, 10.092], [12.609, 0.444, 6.922], [2.107, 5.329, 2.539], [0.356, 1.784, 4.211], [5.669, 9.257, 0.509], [2.155, 5.145, 0.072], [8.792, 8.252, 6.129], [10.581, 6.541, 5.407], [4.974, 0.456, 2.081], [13.867, 3.767, 8.084], [0.531, 10.433, 10.919], [13.055, 7.863, 0.265], [2.744, 1.933, 12.518], [2.183, 10.869, 8.1], [12.484, 4.965, 13.645], [9.017, 7.768, 13.228], [11.639, 11.156, 5.067], [9.132, 2.624, 9.583], [3.366, 5.489, 7.267], [0.987, 0.14, 6.114], [12.242, 12.636, 9.551], [5.146, 5.491, 5.397], [2.402, 2.997, 3.419], [6.488, 7.274, 6.677], [10.889, 13.272, 3.613], [6.711, 12.591, 4.93], [11.224, 2.133, 5.863], [12.758, 9.161, 12.112], [8.645, 3.97, 13.751], [0.988, 12.28, 2.341], [10.124, 0.378, 10.136], [4.771, 11.181, 10.916], [9.728, 4.21, 11.491], [9.32, 7.034, 9.024], [1.435, 6.603, 10.312], [5.667, 13.023, 13.992], [4.654, 0.009, 7.703], [2.023, 8.31, 5.451], [10.337, 6.61, 2.739], [6.333, 2.247, 6.656], [0.018, 8.21, 3.931], [3.773, 10.194, 6.133], [4.701, 2.832, 4.556], [10.559, 0.894, 12.539], [7.464, 6.195, 0.476], [5.874, 0.436, 9.979]], "Sb": [[11.928, 12.688, 13.56], [11.376, 5.716, 7.88], [8.257, 12.319, 13.188], [9.434, 1.582, 3.988]], "Se": [[8.095, 0.463, 6.043], [13.795, 6.1, 2.798], [11.784, 3.041, 12.043], [11.071, 12.539, 7.23], [4.637, 8.464, 7.713], [6.723, 2.65, 9.405], [8.859, 10.347, 4.975], [1.746, 7.125, 12.835], [9.43, 9.251, 8.225], [13.818, 10.411, 8.591], [12.323, 8.301, 5.63], [12.417, 7.232, 10.683], [6.351, 9.286, 10.913], [10.605, 8.62, 0.787], [1.222, 6.457, 6.829], [5.18, 6.916, 0.089], [5.132, 0.818, 12.352], [3.835, 5.658, 9.7], [12.884, 1.632, 9.018], [12.961, 3.582, 5.045], [7.845, 6.445, 2.808], [0.358, 3.526, 0.28], [7.142, 6.171, 8.762], [2.792, 9.675, 10.226], [3.968, 4.023, 13.028], [0.626, 4.227, 10.566], [8.51, 1.513, 13.759]], "Te": [[12.914, 0.184, 2.017], [8.699, 12.527, 2.192], [7.964, 12.825, 10.172], [0.424, 12.855, 12.053], [2.527, 1.227, 1.365], [2.216, 13.429, 8.767], [10.65, 4.109, 1.548], [6.263, 2.715, 2.415], [2.547, 2.922, 7.343], [13.289, 10.023, 2.067], [5.602, 10.216, 2.931], [4.253, 13.888, 4.626], [5.925, 11.71, 7.413], [3.704, 7.114, 3.679], [10.846, 10.784, 11.192], [3.871, 11.013, 13.551], [8.06, 4.175, 5.748], [0.499, 11.78, 5.006]]}}, "run_times": ["melt and quench on a learned NEP in LAMMPS, and an anneal on PET-MAD-S 1.6, 6 runs (99 to 101 atoms): 821 to 1,364 s each on 4 vCPUs (AMD EPYC, Intel Xeon).", "r²SCAN+rVV10 relaxation in VASP, 6 runs (99 to 101 atoms): 449 to 1,294 s each on 16 vCPUs (AMD EPYC, Intel Xeon).", "r²SCAN response to a field in VASP, 4 runs (99 to 101 atoms): 2,152 to 3,911 s each on 16 vCPUs (AMD EPYC, Intel Xeon).", "r²SCAN+rVV10 force constants in VASP, 4 runs (99 to 101 atoms): 533 to 752 s each on 16 vCPUs (AMD EPYC, Intel Xeon).", "r²SCAN+rVV10 elastic constants in VASP, 6 runs (99 to 101 atoms): 641 to 1,041 s each on 16 vCPUs (AMD EPYC, Intel Xeon).", "HSE06 levels in VASP, 4 runs (99 to 101 atoms): 142 to 230 s each on 16 vCPUs (AMD EPYC, Intel Xeon).", "r²SCAN optical spectrum in VASP, 4 runs (99 to 101 atoms): 441 to 680 s each on 16 vCPUs (AMD EPYC, Intel Xeon)."]}